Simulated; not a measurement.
{"formula": "ZrTiTaNb", "space_group": "F-43m", "property": "optical response and colour of a metal", "method": {"name": "r²SCAN", "program": "dft", "known_error": "In our tests on 21 metals, its reflectance near 633 nm missed the measured one by 4 percentage points in the median, but by 19 to 28 in copper, TiN and AuAl₂, and in an earlier test by 38 in VN."}, "notes": ["The spectrum is that of independent particles, without local fields or spin–orbit coupling. The free electrons' damping isn't calculated, but taken as 0.1 eV. The transitions between bands are smeared by 0.1 eV, and their lifetimes, which would smooth peaks and dips, are left out.", "A reflectance is a flat surface's at normal incidence, and the colour is that of its mirror reflection in daylight. They and ε are means over polarisations. The film is free-standing and has that mean ε, and the sunlight is AM1.5G. The sphere is far smaller than the wavelength, and a value for a range is a mean over photon energy. The dip is the lowest clear local minimum from 390 to 750 nm, and its place is only rough.", "These are the figures of the magnetic order that is given, and can change much with that order. The plasma energy and colour can be far off if the moments are false.", "The lowest plasmon is taken as the first energy at which ε₁ rises through zero with an ε₂ under 2, or under 5 if that zero is sharp. The strongest peak of energy loss can lie far higher. Over 8 eV ε₁ often grazes zero, so the plasmon can be many eV wide, and another zero could have counted. Its energy hasn't been tested against measurement.", "The remaining notes are on the crystal's structure and ground state.", "r²SCAN can give a metal moments that are too large, or that the real one lacks, and can choose the wrong order."], "values": {"unscreened_plasma_energy_of_free_electrons_eV": 5.81, "lowest_plasmon_eV": 9.87, "interband_onset_eV": null, "reflectance_percent": {"450 nm": 46, "550 nm": 44, "633 nm": 52, "650 nm": 55}, "permittivity_at_633_nm": {"ε1": -3.5, "ε2": 13}, "dip_in_reflectance": {"wavelength_nm": 520, "reflectance_percent": 43}, "interband_ε2": {"0.5 eV": 71, "0.75 eV": 41, "1 eV": 36, "1.25 eV": 30, "1.5 eV": 17, "2 eV": 12, "3 eV": 17, "5 eV": 13}, "plasmonic_quality_−ε1/ε2_at_633_nm": 0.28, "colour_CIELAB": {"L*": 73, "a*": 7, "b*": -1, "C*": 7}, "sunlight_absorbed_by_an_opaque_piece_percent": 37, "daylight_through_a_10_nm_film_percent": 34, "absorption_of_a_small_sphere_in_water_um2_per_um3": {"400 to 700 nm": 16, "700 to 1350 nm": 5.0}, "mean_interband_ε2_from_800_to_2500_nm": 36}, "structure": {"cell": {"a": 6.737}, "sites": [["Zr", "4a", 0, 0, 0], ["Ti", "4c", 0.25, 0.25, 0.25], ["Ta", "4b", 0.5, 0.5, 0.5], ["Nb", "4d", 0.75, 0.75, 0.75]], "relaxed_in": "r²SCAN", "starting_structure": "a calculated one from the Alexandria database"}, "ground_state": {"method": "r²SCAN", "program": "dft", "energy_above_hull_meV_per_atom": 90, "magnetic_order": "ferromagnetic"}, "notes_on_the_results": {"notes": ["The mean ε₁ first rises through zero at 2.16 eV, but with an ε₂ of 12 that is too damped to count as a plasmon. The lowest zero that is sharp, or has little loss, is the plasmon at 9.87 eV.", "Up to 8 eV, the mean ε₂ of the transitions between bands has local peaks of 17 at 3.0 eV and 19 at 4.3 eV. It is already over 1 at 0.3 eV, the lowest energy that is looked at, so no onset is given. A clear window, in which it stays under 1 just above the plasmon, is looked for only where the plasmon lies under 5 eV.", "Between 0.5 and 5 eV, a small sphere of it in water absorbs with its most prominent peak at 3.56 eV, where its cross-section for each volume is 26 μm² per μm³ and ε is 1.1 + 13i. By 5 eV that cross-section has risen further, to 42. The sphere's plasmon needs ε₁ near −3.5 and a small ε₂."]}, "run_times": {"this_property": ["r²SCAN single point with independent-particle optics (4 atoms, 3,456 k-points, 71 bands, k·p interpolation between the k-points, spin-polarised): 2.7 min on 4 vCPUs (Intel Xeon)."]}}